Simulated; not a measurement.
{"formula": "CoV2O6", "space_group": "C2/c", "property": "relaxed structure and formation energy", "method": {"name": "r²SCAN+U (U = 2.3 eV on Co and 1 eV on V)", "program": "dft", "known_error": "On oxides and halides with a U in our tests, it missed measured formation enthalpies by 0.03 eV per atom and volumes by 1% on average. Its competing phases and elements may have used any of our builds. Put on one zero, their energies agreed within 0.13 meV per atom in nine of ten, but about one magnetic run in fifty ended in another state."}, "notes": ["A learned potential took the relaxation's first steps, and DFT finished it. No distortion of lower symmetry was looked for, except any that an order of spins or orbitals brings, so the crystal may be unstable against one.", "The hull is built from a list of measured and predicted phases of these elements, in the same method. Most of those were relaxed by a learned potential and then loosely by DFT, which in a few left the potential's cell as it was.", "The energies of the metals with a U, and of O₂, F₂ and Cl₂, each have a shift that is fitted to measured formation enthalpies.", "A label such as O1 counts that element's sites, in the structure's order.", "The formation energy is relative to Co's fitted energy, V's fitted energy and O₂'s fitted energy.", "In our tests on oxides, the gap in r²SCAN with a U missed measured ones by 0.5 eV on average, and was about as often too wide as too narrow.", "r²SCAN+U can choose the wrong magnetic order, or give one to a crystal that really has none."], "caution": "Some of these results are doubtful; see the notes after them.", "values": {"formation_energy_eV_per_atom": -2.127, "energy_above_hull_meV_per_atom": 0, "band_gap_eV": 2.39, "gap_is_direct": false, "least_direct_gap_eV": 2.47, "density_g_per_cm3": 3.56, "volume_Å3_per_atom": 13.32, "magnetic_order": "ferromagnetic", "kind_of_order_is_decided_in_this_method": false, "net_moment_μB_per_formula_unit": 3.0, "dimensions_of_bonding": 3, "is_polar": false, "nearest_neighbours_Å": {"V–O": 1.65, "Co–O": 2.02}, "neighbours": {"Co": "6 O (2 at 2.02, 2 at 2.11 and 2 at 2.15 Å) [CoO₆ octahedron, angles 79 to 99°]", "V": "4 O at 1.65 to 1.77 Å [VO₄ tetrahedron]", "O1": "1 V at 1.68 Å and 2 Co at 2.11 and 2.15 Å", "O2": "2 V at 1.76 and 1.77 Å (140° apart)", "O3": "1 V at 1.65 Å and 1 Co at 2.02 Å (V–O–Co 148°)"}, "shortest_distances_of_other_pairs_Å": {"Co–Co": 3.28, "V–V": 3.32, "Co–V": 3.32}, "lowest_mixture_of_other_formulas": [{"formula": "Co2V2O7", "space_group": "P2_1/c", "share_of_atoms": 0.611, "formation_energy_eV_per_atom": -2.01, "structure_is_from": "the Materials Project"}, {"formula": "V2O5", "space_group": "P4/n", "share_of_atoms": 0.389, "formation_energy_eV_per_atom": -2.296, "structure_is_from": "our own calculations"}], "energy_above_that_mixture_meV_per_atom": -5}, "measured": ["Measured on CoV2O6 (P-1): saturation moment per atom 0.3556 μB (single crystal, in a saturating field, magnetisation).", "Measured on CoV2O6 (P-1): saturation moment per atom 0.3222 μB (powder, in a saturating field, 2 K, magnetisation isotherm).", "Measured on V2CoO6 (C2): volume 11.12 Å³/atom (diffraction)."], "structure": {"cell": {"a": 9.936, "b": 8.926, "c": 5.78, "beta": 110.71}, "sites": [["Co", "4e", 0, 0.0868, 0.25], ["V", "8f", 0.2048, 0.4084, 0.2406], ["O", "8f", 0.1143, 0.0819, 0.6432], ["O", "8f", 0.1404, 0.4919, 0.9448], ["O", "8f", 0.148, 0.2338, 0.2215]], "relaxed_in": "r²SCAN+U (U = 2.3 eV on Co and 1 eV on V)", "before_relaxation": {"source": "a calculated one from the Alexandria database", "space_group": "C2/c", "cell": {"a": 10.14, "b": 9.09, "c": 5.886, "beta": 111.01}, "sites": [["Co", "4e", 0, 0.0853, 0.25], ["V", "8f", 0.2039, 0.4093, 0.2453], ["O", "8f", 0.1146, 0.0782, 0.6374], ["O", "8f", 0.1399, 0.4882, 0.9458], ["O", "8f", 0.1467, 0.235, 0.2292]]}}, "notes_on_the_results": {"notes": ["Through its 6 O, Co shares edges with 2 Co, and corners with 6 V. Through its 4 O, V shares corners with 3 Co and 2 V (V–O–V 140°).", "The V₂O₅ in the mixture lies 11 meV per atom below a measured form, which is in space group Pmmn (COD 2020756).", "Another structure of this formula, one from the Materials Project in space group C2/m, lies 1 meV per atom above the crystal, which counts as a tie, and its volume is about 16% smaller.", "Another structure of this formula, a measured one (COD 2002873) in space group P-1, lies 4 meV per atom above the crystal, which counts as a tie, and its volume is about 17% smaller.", "The magnetic order is undecided, since the lowest states are too close to rank with confidence.", "The gap depends on the order: in r²SCAN+U and on the same k-points, another state, with opposed spins and no net moment, has a gap that is 0.07 eV wider.", "Occupations of the d shells' natural orbitals, out of 1 for each spin, with U = 2.3 eV on Co and 1 eV on V: Co, majority 1.00, 0.99 × 2, 0.98 × 2 and minority 0.98 × 2, 0.12, 0.10, 0.04; V, majority 0.37, 0.36, 0.33, 0.30, 0.29 and minority 0.35 × 2, 0.32, 0.28, 0.26.", "The electrons with a U may settle in several states, and this is the lowest that a search found in this cell.", "The band gap runs from the top of the valence bands at Γ in the minority spin to the bottom of the conduction bands at a point near k = (0.77, 0, −0.29) in the other. The least direct gap within one spin lies at a point near k = (0.13, 0.04, 0.24). Here k is in the reciprocal axes of the conventional cell."]}, "run_times": {"relaxation_and_ground_state": ["The learned potential PET-OMat, first guess at the structure, which DFT may not use (18 atoms): 7 s on 4 vCPUs (AMD EPYC).", "r²SCAN+U single point, 11 runs (18 atoms): from 7 s (36 k-points, light settings) to 26 s (36 k-points, spin-polarised, light settings) on 4 vCPUs (AMD EPYC), summing to 3.3 min.", "r²SCAN+U single point, 11 runs (spin-polarised): from 14 s (36 atoms, 24 k-points, light settings) to 57 s (36 atoms, 112 k-points) on 16 vCPUs (AMD EPYC), summing to 3.9 min.", "r²SCAN+U search for the lowest filling of the orbitals, 2 runs (18 atoms, 12 k-points, spin-polarised, light settings): 17 s to 1.8 min each on 4 vCPUs (AMD EPYC).", "r²SCAN+U relaxation (18 atoms, 36 k-points, spin-polarised, 7 steps): 16 s on 16 vCPUs (AMD EPYC).", "r²SCAN+U single point with band energies, 3 runs (18 atoms, 224 k-points, spin-polarised): from 20 s (bands at 30 k-points) to 29 s (bands at 108 k-points) on 16 vCPUs (AMD EPYC), summing to 71 s.", "Together these used 1.8 vCPU-hours."]}}